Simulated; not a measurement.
{"formula": "Pd8GaTe2", "space_group": "C2/m", "property": "electric field gradients and quadrupole couplings", "method": {"name": "r²SCAN", "program": "our DFT code", "known_error": "In our tests on 74 crystals, 83 quadrupole couplings of various elements lay typically 10% from the measured ones, and within 25% four times in five, though small ones can be far off."}, "notes": ["The gradients are for atoms at rest. Vzz is the tensor's principal value of largest size. A coupling is the size of eQVzz/h, for the isotope's tabulated quadrupole moment Q (Stone, IAEA, INDC(NDS)-0833, 2021). A site's number counts its element's sites in the structure's order.", "Spin–orbit coupling is left out, which can move the gradients at and beside Te. In our tests it moved some heavy elements' by next to nothing, and Bi's in Bi₂Se₃ by over half."], "caution": "Some of these results are doubtful; see the notes after them.", "structure": {"cell": {"a": 14.261, "b": 4.259, "c": 6.613, "beta": 114.29}, "sites": [["Pd", "4i", 0.0843, 0, 0.431], ["Pd", "4i", 0.1694, 0, 0.9422], ["Pd", "4i", 0.3167, 0, 0.728], ["Pd", "4i", 0.4709, 0, 0.1805], ["Ga", "2a", 0, 0, 0], ["Te", "4i", 0.3271, 0, 0.3319]], "relaxed_in": "r²SCAN", "starting_structure": "a calculated one from the Alexandria database"}, "values": {"sites": {"Pd1": {"Vzz_1e21_V_per_m2": -4.05, "asymmetry": 0.49, "isotope": "105Pd", "quadrupole_coupling_size_MHz": 64.7, "highest_NQR_line_MHz": 18.6}, "Pd2": {"Vzz_1e21_V_per_m2": 3.29, "asymmetry": 0.03, "isotope": "105Pd", "quadrupole_coupling_size_MHz": 52.5, "highest_NQR_line_MHz": 15.7}, "Pd3": {"Vzz_1e21_V_per_m2": 1.56, "asymmetry": 0.52, "isotope": "105Pd", "quadrupole_coupling_size_MHz": 24.8, "highest_NQR_line_MHz": 7.11}, "Pd4": {"Vzz_1e21_V_per_m2": 3.46, "asymmetry": 0.96, "isotope": "105Pd", "quadrupole_coupling_size_MHz": 55.3, "highest_NQR_line_MHz": 14.7}, "Ga": {"Vzz_1e21_V_per_m2": 5.68, "asymmetry": 0.59, "Vzz_axis": "at 89° to its shortest bond (to Pd)", "isotope": "69Ga", "quadrupole_coupling_size_MHz": 23.5, "highest_NQR_line_MHz": 12.4}, "Te": {"Vzz_1e21_V_per_m2": 4.2, "asymmetry": 0.53}}}, "ground_state": {"method": "r²SCAN", "program": "our DFT code", "energy_above_hull_meV_per_atom": 20, "magnetic_order": "none"}, "notes_on_the_results": {"notes": ["By Löwdin's projections, Ga's p orbital along the axis of Vzz holds 0.71 electrons, and the two across it 0.78 each on average. These counts move charge from anions to cations, so they compare only between sites with like neighbours, and to about 0.03 electron. In our tests an imbalance of under 0.2 electron followed the gradient poorly.", "The gradient at Pd1, Pd2, Pd3 and Pd4 is what is left of large parts that cancel. In our repeats of gradients over 0.3 × 10²¹ V/m² that passed our other checks, our DFT code's and VASP's sizes differed by over a quarter at 3 of 36 sites of Pd and 12 of 55 of Pt.", "At Pd1, Pd2, Pd3, Pd4 and Te, a coarser mesh of k-points may change the gradient by up to a quarter, or by 0.04 × 10²¹ V/m² where it is small.", "Where the asymmetry is near 1, Vzz's sign and axis say little."]}, "run_times": {"this_property": ["Our DFT code, r²SCAN single point with electric field gradients, 2 runs (11 atoms): 18 s (480 k-points) and 26 s (1,024 k-points) on 16 vCPUs (AMD EPYC).", "Our DFT code, r²SCAN single point (11 atoms, 480 k-points): 23 s on 16 vCPUs (AMD EPYC).", "Together these used 18 vCPU-minutes."]}}